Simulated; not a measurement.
{"formula": "InAl3P4", "space_group": "P-43m", "property": "point defect", "of": {"defect": "P on Al's site"}, "method": {"name": "HSE06 supercell at one k-point, with the atoms relaxed from where r²SCAN left them after a search in PBEsol, and corrected for its size, with r²SCAN's changes of energy in a larger supercell of 96 atoms", "program": "VASP 6.6.1, with our DFT code for the band gap and the permittivities, and pydefect 0.10.1 for the correction", "known_error": "This sort of defect wasn't checked systematically, but donors' levels deeper than 0.1 eV were 0.3 eV from measured ones on average, and anion vacancies' 0.5 eV; those tests had no larger supercell and no relaxation in the hybrid."}, "notes": ["Only the nearest neighbours are listed, so longer bonds may be left out.", "The remaining notes are on the crystal's structure and ground state.", "The gap in r²SCAN is typically 20 to 30% too narrow, by our tests."], "caution": "Some of these results are doubtful; see the notes after them.", "structure": {"cell": {"a": 5.58}, "sites": [["In", "1a", 0, 0, 0], ["Al", "3c", 0, 0.5, 0.5], ["P", "4e", 0.261, 0.261, 0.261]], "relaxed_in": "r²SCAN", "starting_structure": "an ordered model of a disordered alloy, made by putting other elements into a structure from the Materials Project or the Crystallography Open Database and relaxing it with the learned potential PET-OMat"}, "values": {"host_band_gap_eV": 2.41, "stable_charges": [2, 1, 0, -1], "transition_levels": [{"charges": "+2/+1", "above_valence_band_eV": 1.26, "below_conduction_band_eV": 1.14}, {"charges": "+1/0", "above_valence_band_eV": 1.56, "below_conduction_band_eV": 0.85}, {"charges": "0/-1", "above_valence_band_eV": 2.03, "below_conduction_band_eV": 0.38}], "capture_of_a_carrier": {"charge_before": 1, "captures": "hole", "zero_phonon_line_eV": 1.26, "relaxation_energy_eV": 0.32, "mean_phonon_energy_meV": 40, "huang_rhys_factor": 8.0, "classical_barrier_to_nonradiative_capture_eV": 0.71, "emission_peak_if_radiative_eV": 0.95, "emission_width_at_300_K_eV": 0.33}}, "ground_state": {"method": "r²SCAN", "program": "our DFT code", "energy_above_hull_meV_per_atom": 12, "magnetic_order": "none"}, "notes_on_the_results": {"notes": ["Charges from +2 to −2 were calculated, in a supercell of 48 atoms whose images lie 9.7 Å apart. There, at one mean-value k-point, away from Γ, VASP relaxed 15 defect structures with PBEsol, and then, with r²SCAN, the best at each charge that the defect held. A relaxation stops, often at its first step in the second functional, once it is predicted to gain under 4 meV more in the first or 8 meV in the second, and that gain is counted. One that runs out of steps may have up to 50 meV left. The size correction (after Kumagai and Oba) uses a static permittivity of 10.2.", "VASP then relaxed the perfect cell and five of the defect's structures in HSE06, on the same lattice. The perfect cell's atoms moved by up to 0.01 Å, which gained 0.00 eV, and the defect's structures were given the same moves beforehand. The valence-band top is the perfect cell's highest level, moved by r²SCAN's step from its k-point to the true top, and the gap of 2.4 eV is HSE06's by our DFT code.", "With r²SCAN, VASP also relaxed the states that are stable or nearly so in a larger supercell, of 96 atoms whose images lie 13.7 Å apart, and corrected them likewise. That changed their energies by +0.03 eV at +2, −0.02 eV at +1, −0.04 eV at 0, −0.04 eV at −1 and −0.03 eV at −2. HSE06 wasn't run in that cell, and its energies at those charges are given the same changes.", "As the Fermi level rises through the gap, the defect's charge goes from +2 to +1, then 0, then −1. (+2/+1) lies 1.26 eV above the valence-band top and 1.14 eV below the conduction-band bottom. (+1/0) lies 1.56 eV above the valence-band top and 0.85 eV below the conduction-band bottom. (0/−1) lies 2.03 eV above the valence-band top and 0.38 eV below the conduction-band bottom.", "Counting from the valence-band top, the study from r²SCAN's energies, in the same gap, has (+2/+1) at 1.16 eV; (+1/0) at 1.51 eV; (0/−1) at 2.05 eV.", "At a charge of +2, it has 4 P at 2.25 Å, where Al had 4 P at 2.38 Å. At a charge of +1, with one unpaired electron and 85% of the atoms' spin on five P, it has 4 P at 2.33 Å, where Al had 4 P at 2.38 Å. At a charge of 0, it has 4 P at 2.40 to 2.47 Å, where Al had 4 P at 2.38 Å. At a charge of −1, with one unpaired electron and 70% of the atoms' spin on two P, it has 3 P at 2.23 to 2.52 Å, where Al had 4 P at 2.38 Å, and lies 1.1 Å off the site.", "The defect's own relaxation in HSE06 gained 0.01 eV at +2, 0.00 eV at +1, 0.01 eV at 0, 0.01 eV at −1 and 0.02 eV at −2.", "At a charge of +1 the defect can capture a hole from the valence-band top, which frees 1.26 eV. The atoms then move, by 1.5 amu^½ Å in mass-weighted distance, and give 0.32 eV to phonons, so the emission peaks at 0.95 eV. Of that relaxation, 0.07 eV is the correction for the cell's size, mostly for the ions' polarisation beyond it. The motion and its forces are only those within the cell. By the forces that set off that motion, the phonons' mean energy is 40 meV, and so the Huang–Rhys factor is 8.0. That makes the band 0.26 eV wide at half its height in the cold, and 0.33 eV at 300 K. The two states' parabolas cross 0.71 eV up, which is the classical barrier to capture without light. Any error in HSE06's gap passes into these energies. Stiff modes rule the phonons' mean energy, so the Huang–Rhys factor is a lower bound. In our one test, HSE06 put the emission of C in GaN 0.6 eV too low.", "HSE06 often makes so wide a gap too narrow, by a few tenths of an eV or, in the widest, by over 2 eV, so levels may lie further from one edge or both than is given, and one just inside the true gap may be missed."]}, "run_times": {"this_property": ["Our DFT code, r²SCAN single point (8 atoms, 54 k-points): 6 s on 4 vCPUs (AMD EPYC).", "Our DFT code, HSE06 single point (8 atoms, 54 k-points): 10 s on 16 vCPUs (AMD EPYC).", "Our DFT code, r²SCAN single point with band energies (8 atoms, 108 k-points, bands at 4 k-points): 5 s on 4 vCPUs (AMD EPYC).", "Our DFT code, r²SCAN DFPT Γ-point phonons, permittivity and Born charges with their ground state (8 atoms, 5×5×5 k-mesh, 5×5×5 k-mesh for the density and further k-points of its own for the field's response): 13 s on 16 vCPUs (AMD EPYC).", "pydefect, finite-size charge corrections, 25 runs: 2 to 3 s each on 4 vCPUs, summing to 61 s.", "Its runs, timed or not, include those on the perfect crystal, and the semilocal search for the defect's structures."]}}